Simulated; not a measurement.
{"formula": "Ta2O5", "space_group": "C2/c", "property": "point defect", "of": {"defect": "interstitial H"}, "method": {"name": "r²SCAN supercell at one k-point, searched from several starting structures in PBEsol, corrected for its size, and set against HSE06's band edges, with the energies of the states that are stable or nearly so from a larger supercell of 168 atoms", "program": "VASP 6.6.1, with our DFT code for the band edges and the permittivity, and pydefect 0.10.1 for the correction", "known_error": "This sort of defect wasn't checked systematically, but donors' levels deeper than 0.1 eV were 0.4 eV from measured ones on average, and anion vacancies' 0.6 eV; formation energies were 0.5 eV off for Schottky and Frenkel pairs, nearly all in halides, and a like calculation of neutral oxygen vacancies was 0.8 eV off; those tests had no larger supercell."}, "notes": ["Charges from +1 to −1 were calculated, in a supercell of 70 atoms whose images lie 9.7 Å apart. There, at one mean-value k-point, away from Γ, VASP relaxed 23 defect structures with PBEsol, and then, with r²SCAN, the best at each charge that the defect held. A relaxation stops, often at its first step in the second functional, once it is predicted to gain under 4 meV more in the first or 8 meV in the second, and that gain is counted. One that runs out of steps may have up to 50 meV left. The size correction (after Kumagai and Oba) uses a static permittivity of 20 to 47 by axis.", "Only its likeliest places were calculated, so a lower one may have been missed. Only the nearest neighbours are listed, so longer bonds may be left out. In such a compound of Ta, HSE06's gap may be too wide as well as too narrow, and the levels' depths err with it. The edges' error also passes into the formation energies of charged states, and of those with a shallow or localised carrier.", "The remaining notes are on the crystal's structure and ground state.", "In a wide-gap oxide of Ti, V, Nb, Ta, Mo or W, the gap in r²SCAN is typically 0 to 15% below the measured edge of absorption, by our tests."], "caution": "Some of these results are doubtful; see the notes after them.", "structure": {"cell": {"a": 12.82, "b": 4.867, "c": 5.534, "beta": 103.83}, "sites": [["Ta", "8f", 0.1403, 0.2463, 0.2653], ["O", "4e", 0, 0.1032, 0.25], ["O", "8f", 0.1103, 0.4452, 0.975], ["O", "8f", 0.2049, 0.0707, 0.6276]], "relaxed_in": "r²SCAN", "starting_structure": "a calculated one from the Open Quantum Materials Database"}, "values": {"host_band_gap_eV": 4.69, "stable_charges": null, "transition_levels": [{"charges": "+1/0", "above_valence_band_eV": null, "below_conduction_band_eV": null}, {"charges": "0/-1", "above_valence_band_eV": null, "below_conduction_band_eV": null}], "formation_energy_with_fermi_level_at_valence_band_top_eV": {"+1": -2.47, "0": null, "-1": 6.15}, "formation_energy_with_fermi_level_in_mid_gap_eV": -0.12, "growth_for_these_energies": {"favours_the_defect": "most", "chemical_potentials_from_elements_at_0_K_eV": {"H": -0.71}, "in_equilibrium_with": ["H₂ gas at 1000 K and 1 bar"]}, "unpaired_electrons": {"+1": 0, "0": 1, "-1": 0}}, "ground_state": {"method": "r²SCAN", "program": "our DFT code", "energy_above_hull_meV_per_atom": 0, "magnetic_order": "none"}, "notes_on_the_results": {"notes": ["Aligned by the mean electrostatic potential, HSE06's valence-band top lies 0.72 eV below r²SCAN's, and its conduction-band bottom 0.33 eV above r²SCAN's, whose gap is 3.64 eV with the supercell's settings. These values leave out spin–orbit coupling, which narrows the ground state's gap by 0.04 eV. Unless it is said below, a deep level stays put while those edges move, so its depth changes by that edge's shift.", "With r²SCAN, VASP also relaxed the states that are stable or nearly so in a larger supercell, of 168 atoms whose images lie 12.8 Å apart, and corrected them likewise. That changed their energies by +0.01 eV at +1, −0.03 eV at 0 with the electron trapped and +0.02 eV at −1. The results include those changes, while the structures, the relaxation that follows a capture and any other state's energy are the first cell's. Counting from the valence-band top, the first cell alone gave (+1/0) at 4.23 eV; (0/−1) unsettled at 4.37 eV. Not all of that is settled.", "The charges' crossing (+1/−1) lies 4.31 eV above the valence-band top.", "At a charge of +1, it has 1 O at 1.05 Å. At a charge of −1, it has 2 Ta at 1.82 to 1.85 Å and 3 O at 1.92 to 2.05 Å. At a charge of 0 the defect has the localised electron. 45% of its orbital is on one Ta, with 20% in all on two more Ta nearby. The first Ta's 6 bonds to O, of 1.89 to 2.10 Å, lengthen by between 0.00 and 0.05 Å. Farther out, one H at 2.42 Å moves most, by 0.14 Å.", "The following capture's numbers are only for information, and aren't settled, since the energy of one of its two charges isn't. At a charge of 0 the defect can capture a hole from the valence-band top, which frees 4.20 eV. The atoms then move, by 1.3 amu^½ Å in mass-weighted distance, and give 0.49 eV to phonons, so the emission peaks at 3.71 eV. Of that relaxation, 0.28 eV is the correction for the cell's size, mostly for the ions' polarisation beyond it. The motion and its forces are only those within the cell. By the forces that set off that motion, the phonons' mean energy is 93 meV, and so the Huang–Rhys factor is 5.2. That makes the band 0.50 eV wide at half its height in the cold, and 0.52 eV at 300 K. The two states' parabolas cross 7.1 eV up, which is the classical barrier to capture without light. Any error in HSE06's gap passes into these energies.", "At a charge of 0 the electron is loosely trapped. In our tests such ones came out up to 1.1 eV deeper than in HSE06, so that charge's energy and levels aren't settled.", "These numbers aren't settled, and are only for information. The charges that came out stable are +1, 0 and −1. With the Fermi level at the valence-band top, the formation energy came out at 1.73 eV at a charge of 0. A localised carrier's energy is from an orbital of the distorted cell without it, and moves with its band edge from r²SCAN to HSE06. Counted from the valence-band top, the runs put the level (+1/0) at 4.20 eV and the level (0/−1) at 4.42 eV.", "H₂ is taken as no richer than at 1000 K and 1 bar, and all else is at 0 K. Steam and hydrogen's other gaseous compounds are counted only as solids at 0 K, so in a crystal that hydrogen reduces easily the true formation energy is higher. With the Fermi level less than 2.47 eV above the valence-band top its energy is below zero, so it would form until it had pushed the Fermi level back."]}, "run_times": {"this_property": ["Our DFT code, r²SCAN single point (14 atoms, 60 k-points): 4 s on 4 vCPUs (AMD EPYC).", "Our DFT code, HSE06 single point with band energies (14 atoms, 36 k-points, bands at 7 k-points): 61 s on 16 vCPUs (AMD EPYC).", "Our DFT code, r²SCAN single point with band energies (14 atoms, 120 k-points, bands at 4 k-points): 8 s on 4 vCPUs (AMD EPYC).", "Our DFT code, r²SCAN DFPT Γ-point phonons, permittivity and Born charges with their ground state (14 atoms, 60 k-points, 60-point k-mesh for the density and further k-points of its own for the field's response): 23 s on 16 vCPUs (AMD EPYC).", "pydefect, finite-size charge corrections, 32 runs: 2 to 3 s each on 4 vCPUs (AMD EPYC), summing to 68 s.", "Its runs, timed or not, include those on the perfect crystal, and any on an element, but not those behind its hull of competing phases."]}}